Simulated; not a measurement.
{"formula": "Ti6TaCo5", "space_group": "Immm", "property": "Bader charges", "method": {"name": "r²SCAN, with Bader's analysis of the density", "program": "our DFT code", "known_error": "In our tests on over 100 crystals, our DFT code's and VASP's mean charges of an element differed by 0.01 e in the median, and by about 0.3 e at most, in perchlorates, where our DFT code's match a calculation with all the electrons."}, "notes": ["Sites are numbered by element in the order of the structure's list, and are given only where an element's atoms differ by 0.05 e or more.", "A Bader charge is not an oxidation state: in a salt it's usually smaller, and in an alloy it also counts how the atoms share the space.", "Our own script averages the atoms' charges, and gives any maximum of the density on a bond between two like atoms of a non-metal or metalloid to those atoms.", "Electrons between the atoms, as in an electride, count as an atom's unless the density has a maximum there.", "The values leave out spin–orbit coupling.", "The remaining notes are on the crystal's structure and ground state.", "r²SCAN puts the magnetic metals Cr, Fe and Co too low in energy beside many of their compounds, so one that has been made can seem unstable, most of all where that element is among its competing phases.", "r²SCAN can give a metal moments that are too large, or that the real one lacks, and can choose the wrong order."], "structure": {"cell": {"a": 4.287, "b": 6.069, "c": 12.859}, "sites": [["Ti", "4g", 0, 0.2582, 0], ["Ti", "8l", 0, 0.2466, 0.3304], ["Ta", "2b", 0, 0.5, 0.5], ["Co", "2c", 0.5, 0.5, 0], ["Co", "4i", 0, 0, 0.1687], ["Co", "4j", 0.5, 0, 0.331]], "relaxed_in": "r²SCAN", "starting_structure": "a calculated one from the Alexandria database"}, "values": {"mean_charges_e": {"Ti": 1.22, "Ta": -0.84, "Co": -1.3}, "charges_of_unlike_sites_e": {"Ti1": 1.17, "Ti2": 1.24}, "mean_basin_volumes_Å3": {"Ti": 10.2, "Ta": 20.2, "Co": 17.1}}, "ground_state": {"method": "r²SCAN", "program": "our DFT code", "energy_above_hull_meV_per_atom": 86, "magnetic_order": "ferromagnetic"}, "run_times": {"this_property": ["Our DFT code, r²SCAN single point with Bader charges (12 atoms, 540 k-points, spin-polarised): 96 s on 16 vCPUs (Intel Xeon)."]}}